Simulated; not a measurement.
{"formula": "PbPmInBr6", "space_group": "P-31c", "property": "Bader charges", "method": {"name": "r²SCAN+rVV10, with Bader's analysis of the density", "program": "our DFT code", "known_error": "In our tests on ten compounds of lanthanides with 4f in the core, our DFT code's charge on the lanthanide was 0.03 to 0.08 e higher than VASP's, and no other element's differed by more."}, "notes": ["A Bader charge is not an oxidation state: in a salt it's usually smaller, and in an alloy it also counts how the atoms share the space.", "Our own script averages the atoms' charges, and gives any maximum of the density on a bond between two like atoms of a non-metal or metalloid to those atoms.", "The values leave out spin–orbit coupling.", "The remaining notes are on the crystal's structure and ground state.", "Pm is calculated as trivalent, with its 4f electrons held in the core, so their moment and levels are left out. Its PAW file is pslibrary's, regenerated with an added f projector that was set by agreement with VASP.", "The gap in r²SCAN+rVV10 is usually too narrow, but the 4f levels that are left out, above all Pr's and Tb's, can really lie inside a wide gap, and make the real one narrower still.", "With spin–orbit coupling a gap in r²SCAN+rVV10 is usually too narrow, so it needn't be nearer the real one than the gap without.", "The ground state's values with spin–orbit coupling are our DFT code's without it, plus the changes that VASP finds in r²SCAN, since our DFT code can't add it with our PAW files that hold 4f electrons in the core."], "caution": "The crystal's structure or ground state is in some doubt; see the notes after the results.", "values": {"mean_charges_e": {"Pb": 1.21, "Pm": 2.03, "In": 0.78, "Br": -0.67}, "mean_basin_volumes_Å3": {"Pb": 25.3, "Pm": 19.0, "In": 31.8, "Br": 42.0}}, "structure": {"cell": {"a": 7.615, "c": 13.401}, "sites": [["Pb", "2c", "1/3", "2/3", 0.25], ["Pm", "2d", "2/3", "1/3", 0.25], ["In", "2b", 0, 0, 0], ["Br", "12i", 0.0143, 0.3704, 0.626]], "relaxed_in": "r²SCAN+rVV10", "starting_structure": "a calculated one from the Alexandria database"}, "ground_state": {"method": "r²SCAN+rVV10", "program": "our DFT code", "energy_above_hull_meV_per_atom": 59, "magnetic_order_without_4f_moments": "none"}, "notes_on_the_results": {"notes": ["The basins leave out 2% of the cell, where the density is under 0.001 electrons per bohr³.", "The remaining notes are on the crystal's structure and ground state.", "The ground state's band edges weren't searched for again with spin–orbit coupling, so its gap with that may be too wide."]}, "run_times": {"this_property": ["Our DFT code, r²SCAN+rVV10 single point with Bader charges (18 atoms, 75 k-points): 13 s on 16 vCPUs (Intel Xeon)."]}}